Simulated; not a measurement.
{"formula": "CsRbAg2Br4", "space_group": "P4/mmm", "property": "relaxed structure and formation energy", "method": {"name": "r²SCAN+rVV10", "program": "dft"}, "notes": ["The hull is built from a list of measured and predicted phases of these elements, in the same method. Most of those were relaxed by a learned potential and then loosely by DFT, which in a few left the potential's cell as it was.", "In our tests the cohesive energies of 22 transition metals missed by 0.4 eV per atom on average, and a compound carries its elements' errors in proportion.", "The formation energy is relative to bcc Cs, bcc Rb, fcc Ag and solid Br₂.", "Our list of phases has no other structure of this formula, so none was compared.", "r²SCAN+rVV10 puts Cu's and Ag's filled d levels too high, so such a compound's gap is typically 1 to 2 eV too narrow, and can close."], "caution": "Some of these results are doubtful; see the notes after them.", "structure": {"cell": {"a": 5.493, "c": 8.824}, "sites": [["Cs", "1a", 0, 0, 0], ["Rb", "1b", 0, 0, 0.5], ["Ag", "2h", 0.5, 0.5, 0.3229], ["Br", "4i", 0, 0.5, 0.2718]], "relaxed_in": "r²SCAN+rVV10", "before_relaxation": {"source": "a calculated one from the Alexandria database", "space_group": "P4/mmm", "cell": {"a": 5.588, "c": 9.491}, "sites": [["Cs", "1a", 0, 0, 0], ["Rb", "1b", 0, 0, 0.5], ["Ag", "2h", 0.5, 0.5, 0.2684], ["Br", "4i", 0, 0.5, 0.2628]]}}, "values": {"formation_energy_eV_per_atom": -1.166, "energy_above_hull_meV_per_atom": 70, "cohesive_energy_eV_per_atom": 2.9, "band_gap_eV": 0.56, "gap_is_direct": false, "least_direct_gap_eV": 1.75, "density_g_per_cm3": 4.7, "volume_Å3_per_atom": 33.28, "magnetic_order": "none", "dimensions_of_bonding": 3, "is_polar": false, "nearest_neighbours_Å": {"Ag–Br": 2.78, "Rb–Br": 3.41, "Cs–Br": 3.65}, "neighbours": {"Cs": "8 Br at 3.65 Å [distorted CsBr₈ cube]", "Rb": "8 Br at 3.41 Å [RbBr₈ cube]", "Ag": "4 Br at 2.78 Å and 1 Ag at 3.13 Å [AgBr₄, all to one side, with angles of 88 and 161°]", "Br": "2 Ag at 2.78 Å (161° apart), 2 Rb at 3.41 Å and 2 Cs at 3.65 Å"}, "lowest_mixture_of_other_formulas": [{"formula": "CsAgBr2", "space_group": "Cmcm", "share_of_atoms": 0.5, "formation_energy_eV_per_atom": -1.254, "structure_is_from": "the Materials Project"}, {"formula": "Rb2AgBr3", "space_group": "Pnma", "share_of_atoms": 0.375, "formation_energy_eV_per_atom": -1.481, "structure_is_from": "the Materials Project"}, {"formula": "AgBr", "space_group": "Fm-3m", "share_of_atoms": 0.125, "formation_energy_eV_per_atom": -0.436, "structure_is_from": "the Materials Project"}], "energy_above_that_mixture_meV_per_atom": 70}, "notes_on_the_results": {"notes": ["DFT reaches this structure both by itself and after a learned potential has taken the relaxation's first steps. No distortion of lower symmetry was looked for, except any that an order of spins or orbitals brings, so the crystal may be unstable against one.", "With a gap as narrow as this crystal's, r²SCAN+rVV10 can put the wrong valley lowest, as it does in Ge.", "The crystal's relaxation moved far from the starting structure.", "Through its 4 Br, Ag shares corners with 4 Ag (Ag–Br–Ag 161°). That count leaves out Cs and Rb.", "No lower state came from starting with parallel or opposed spins.", "The band gap is indirect, from M to Γ. The least direct gap lies at M."], "on_the_method": {"known_error": "On compounds with a large volume per atom in our tests, it missed measured formation enthalpies by 0.06 eV per atom and volumes by 1.7% on average. Its competing phases and elements may have used any of our builds. Put on one zero, their energies agreed within 0.13 meV per atom in nine of ten, but about one magnetic run in fifty ended in another state."}}, "run_times": {"relaxation_and_ground_state": ["The learned potential PET-MAD, first guess at the structure, which DFT may not use (8 atoms): 19 s on 4 vCPUs (AMD EPYC).", "r²SCAN+rVV10 single point, 9 runs: from 6 s (8 atoms, 75 k-points, light settings) to 19 s (16 atoms, 32 k-points, spin-polarised, light settings) on 4 vCPUs (Intel Xeon), summing to 1.9 min.", "r²SCAN+rVV10 relaxation, 3 runs (8 atoms): from 8 s (36 k-points, 2 steps) to 20 s (36 k-points, 8 steps) on 4 vCPUs (Intel Xeon), summing to 42 s.", "r²SCAN+rVV10 single point with band energies (8 atoms, 96 k-points, bands at 67 k-points): 7 s on 16 vCPUs (Intel Xeon).", "r²SCAN+rVV10 single point with band energies (8 atoms, 96 k-points, bands at 13 k-points): 11 s on 4 vCPUs (Intel Xeon).", "Together these used 14 vCPU-minutes."]}}